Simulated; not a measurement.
{"formula": "YPt4In4", "space_group": "P6_3/mmc", "property": "Bader charges", "method": {"name": "r²SCAN, with Bader's analysis of the density", "program": "our DFT code", "known_error": "In our tests on over 100 crystals, our DFT code's and VASP's mean charges of an element differed by 0.01 e in the median, and by about 0.3 e at most, in perchlorates, where our DFT code's match a calculation with all the electrons."}, "notes": ["A Bader charge is not an oxidation state: in a salt it's usually smaller, and in an alloy it also counts how the atoms share the space.", "Our own script averages the atoms' charges, and gives any maximum of the density on a bond between two like atoms of a non-metal or metalloid to those atoms.", "Electrons between the atoms, as in an electride, count as an atom's unless the density has a maximum there.", "The values leave out spin–orbit coupling."], "structure": {"cell": {"a": 4.567, "c": 20.069}, "sites": [["Y", "2c", "1/3", "2/3", 0.25], ["Pt", "4f", "1/3", "2/3", 0.0946], ["Pt", "4f", "1/3", "2/3", 0.6799], ["In", "4e", 0, 0, 0.1414], ["In", "4f", "1/3", "2/3", 0.5417]], "relaxed_in": "r²SCAN", "starting_structure": "a calculated one from the Materials Cloud three-dimensional crystals database, as copied in the data set Massive Atomic Diversity"}, "values": {"mean_charges_e": {"Y": 1.84, "Pt": -1.16, "In": 0.7}, "mean_basin_volumes_Å3": {"Y": 14.4, "Pt": 23.4, "In": 18.3}}, "ground_state": {"method": "r²SCAN", "program": "our DFT code", "energy_above_hull_meV_per_atom": 0, "magnetic_order": "none"}, "run_times": {"this_property": ["Our DFT code, r²SCAN single point with Bader charges (18 atoms, 363 k-points): 16 s on 16 vCPUs (AMD EPYC)."]}}